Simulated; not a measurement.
{"material": "amorphous In₇₂Sn₂₈ oxide", "family": "amorphous oxide semiconductors", "design": {"base": "In", "second": "Sn", "second_percent": 28, "third": null, "third_percent": 0, "fourth": null, "fourth_percent": 0}, "nominal_atomic_percent": {"In": 27.27, "O": 62.12, "Sn": 10.61}, "method": "One cell of this glass, which learned potentials quenched from the melt and DFT then relaxed. One cell's values scatter about the glass's. Springs kept the hot anions from pairing. So fast a quench leaves more disorder than a real glass has, and the composition may really crystallise or unmix. VASP then calculated the cells in r²SCAN+rVV10 at one k-point, without spin. A cell counts as relaxed if no force is over 0.15 eV/Å. A learned potential proposes how the ions follow a strain or a field, and directions in which it slides are pinned. That can leave one cell's modulus a fifth too high. The moduli are Voigt's averages, an upper bound. Neighbours are counted within 1.32 times the cation's usual distance to its three nearest anions, and their means are over the cations. The mean bond length averages each kind of bond's median. The formation energy is from the elements' crystals and molecules, whose runs had their own cutoff and k-meshes, with no correction. The electrons' responses are plain r²SCAN's. ε∞ is from our DFT code, by perturbation theory on a 3×3×3 mesh, with the cells as VASP had relaxed them. The ions' part of κ is VASP's, with Born charges from a finite field at one k-point. The spectrum is VASP's, of independent electrons on a 3×3×3 mesh, with the empty bands raised by HSE06's shift. Tauc's line is fitted where α is 30,000 to 200,000 per cm, and no gap is given where it ends well below the cells' lowest transitions. The index is at 633 nm, from our DFT code's ε∞, with that spectrum's dispersion.", "check_against_measurements": {"summary": "Against measurements on dense films and bulk glasses of oxides and oxynitrides, this method's mean error, and its root-mean-square error in a change, were: density 1% low and 5% (45 cases); Young's modulus 18% low and 21% (29 cases); index 1% high and 3% (34 cases); dielectric constant κ 3% low and 37% (76 cases); Tauc gap 13% low and 23% (31 cases, and 1 with no value). Over amorphous materials of all sorts, they were 1% high and 2% for 50 bond lengths, and 1% high and 13% for 53 coordination numbers. No formation energy or thermal conductivity was compared. Those cases had ε∞ from VASP's finite field at one k-point, so the index and κ with our DFT code's ε∞ haven't been compared with measurements.", "properties": {"density": {"bar": "met", "least_change_taken_as_resolved": "12%"}, "Young's modulus": {"bar": "missed, with an error in a change of 21% (23% among films), against a bar of 11% and 64% for predicting no change", "least_change_taken_as_resolved": "26%"}, "refractive index": {"bar": "missed, with an error in a change of 4.1% among films, against a bar of 3.5% and 19% for predicting no change", "least_change_taken_as_resolved": "7%"}, "dielectric constant κ": {"bar": "missed, with an error in a change of 37% (45% among films), against a bar of 15% and 90% for predicting no change", "least_change_taken_as_resolved": "57%"}, "mean bond length": {"bar": "missed, with an error in a change of 2.7% among films, against a bar of 2% and 22% for predicting no change", "least_change_taken_as_resolved": "4%"}, "mean coordination number": {"bar": "missed, with an error in a change of 13% (15% among films), against a bar of 10% and 69% for predicting no change", "least_change_taken_as_resolved": "17%"}}}, "atoms_in_the_cell": {"In": 28, "O": 64, "Sn": 11}, "density_g_per_cm3": 6.953, "youngs_modulus_gpa": 135.163, "mean_coordination": 5.949, "mean_bond_length_angstrom": 2.14, "formation_energy_ev_per_atom": -1.81, "static_dielectric_constant": 14.679, "refractive_index": 2.179, "bulk_modulus_gpa": 128.141, "shear_modulus_gpa": 51.036, "electronic_dielectric_constant": 4.476, "hse06_gap_between_levels_at_gamma_ev": 2.208, "failures": [], "structure_from_the_learned_potential": {"cubic_cell_side_angstrom": 10.987, "positions_angstrom": {"In": [[8.021, 8.297, 0.698], [10.126, 4.284, 10.001], [1.418, 5.539, 2.119], [1.686, 4.209, 7.898], [0.256, 10.026, 9.592], [4.346, 4.138, 0.206], [5.882, 2.088, 6.42], [4.951, 7.532, 1.953], [9.047, 0.154, 1.111], [4.158, 1.495, 9.36], [0.673, 0.463, 3.294], [2.623, 8.777, 3.984], [5.02, 8.915, 9.735], [2.501, 7.791, 7.309], [5.659, 10.473, 3.57], [5.32, 9.932, 6.646], [6.459, 4.286, 3.959], [10.748, 6.378, 5.114], [2.435, 0.537, 6.226], [0.834, 3.431, 4.914], [3.392, 5.613, 4.516], [7.229, 6.223, 9.484], [8.494, 1.101, 4.693], [10.202, 7.191, 8.478], [8.228, 8.537, 3.893], [10.573, 1.545, 7.796], [9.819, 3.33, 2.382], [10.593, 9.562, 6.268]], "O": [[1.178, 2.444, 6.777], [5.128, 3.619, 2.063], [9.415, 0.346, 6.389], [6.083, 7.586, 0.107], [9.81, 10.052, 3.111], [10.19, 9.464, 0.439], [2.374, 1.232, 1.919], [0.21, 3.909, 0.868], [0.539, 7.599, 6.724], [10.907, 4.828, 3.453], [6.413, 8.658, 5.242], [0.515, 5.564, 9.147], [0.56, 2.759, 9.427], [3.01, 6.134, 8.523], [7.658, 0.761, 2.728], [7.661, 2.912, 5.455], [2.201, 1.715, 4.453], [0.962, 10.773, 7.633], [3.064, 2.579, 10.774], [2.574, 4.071, 3.253], [7.777, 3.563, 2.516], [3.942, 10.339, 5.031], [10.341, 2.046, 4.058], [10.254, 4.564, 6.05], [4.107, 9.451, 2.446], [9.711, 0.556, 9.471], [6.546, 0.322, 5.361], [5.03, 1.051, 2.312], [6.991, 1.122, 8.352], [9.613, 9.202, 8.238], [3.631, 3.432, 8.257], [10.698, 1.41, 1.503], [8.106, 4.427, 10.37], [5.879, 6.75, 7.761], [4.817, 5.109, 5.993], [8.144, 1.921, 0.281], [8.888, 7.188, 10.188], [8.654, 5.907, 7.923], [5.006, 2.831, 4.616], [4.313, 0.914, 7.331], [1.824, 5.099, 5.861], [7.517, 5.601, 5.302], [5.719, 2.508, 10.555], [2.738, 5.369, 0.428], [6.498, 3.752, 7.783], [1.142, 8.19, 9.174], [9.103, 7.449, 2.294], [3.854, 9.159, 7.984], [0.77, 7.514, 3.668], [1.691, 0.176, 10.574], [6.54, 9.369, 8.3], [5.52, 6.2, 3.666], [9.118, 3.098, 8.217], [0.657, 7.014, 0.834], [5.412, 5.263, 9.897], [4.478, 10.791, 10.584], [9.384, 8.012, 5.431], [3.619, 7.541, 5.515], [3.348, 8.324, 0.045], [1.196, 10.163, 4.963], [1.512, 9.71, 2.204], [6.727, 8.902, 2.51], [3.102, 6.881, 2.802], [7.603, 10.155, 10.815]], "Sn": [[3.669, 2.351, 3.155], [4.766, 5.046, 8.022], [1.211, 2.08, 0.266], [2.042, 6.856, 10.331], [6.587, 2.153, 1.551], [10.871, 8.447, 2.073], [5.92, 6.82, 5.701], [7.454, 2.735, 9.464], [8.395, 4.368, 6.704], [8.099, 10.453, 8.866], [3.022, 10.333, 0.932]]}}, "structure_relaxed_by_dft": {"cubic_cell_side_angstrom": 10.981, "positions_angstrom": {"In": [[8.014, 8.294, 0.694], [10.12, 4.296, 10.012], [1.418, 5.53, 2.124], [1.69, 4.206, 7.899], [0.251, 10.018, 9.577], [4.344, 4.134, 0.22], [5.876, 2.091, 6.421], [4.947, 7.52, 1.943], [9.041, 0.162, 1.075], [4.159, 1.49, 9.355], [0.668, 0.453, 3.294], [2.625, 8.769, 3.982], [5.018, 8.904, 9.714], [2.486, 7.796, 7.297], [5.66, 10.456, 3.562], [5.299, 9.933, 6.634], [6.46, 4.288, 3.969], [10.732, 6.366, 5.113], [2.428, 0.537, 6.226], [0.838, 3.422, 4.918], [3.392, 5.61, 4.52], [7.219, 6.222, 9.495], [8.486, 1.101, 4.689], [10.192, 7.183, 8.472], [8.222, 8.524, 3.885], [10.569, 1.55, 7.797], [9.814, 3.32, 2.385], [10.573, 9.552, 6.253]], "O": [[1.188, 2.44, 6.782], [5.13, 3.617, 2.076], [9.408, 0.354, 6.389], [6.076, 7.576, 0.094], [9.802, 10.037, 3.131], [10.181, 9.459, 0.439], [2.382, 1.229, 1.914], [0.22, 3.908, 0.879], [0.525, 7.589, 6.716], [10.893, 4.824, 3.463], [6.419, 8.663, 5.235], [0.521, 5.56, 9.147], [0.547, 2.757, 9.43], [3.014, 6.141, 8.518], [7.667, 0.763, 2.714], [7.657, 2.918, 5.446], [2.199, 1.709, 4.453], [0.954, 10.763, 7.627], [3.056, 2.587, 10.753], [2.576, 4.064, 3.25], [7.774, 3.572, 2.516], [3.931, 10.334, 5.019], [10.333, 2.039, 4.06], [10.256, 4.553, 6.068], [4.11, 9.442, 2.437], [9.696, 0.558, 9.475], [6.549, 0.324, 5.353], [5.032, 1.045, 2.313], [6.982, 1.127, 8.34], [9.59, 9.192, 8.224], [3.637, 3.427, 8.241], [10.694, 1.402, 1.502], [8.098, 4.433, 10.374], [5.872, 6.765, 7.763], [4.828, 5.102, 5.987], [8.15, 1.936, 0.28], [8.903, 7.166, 10.198], [8.635, 5.908, 7.926], [4.998, 2.828, 4.622], [4.304, 0.913, 7.324], [1.824, 5.104, 5.862], [7.525, 5.616, 5.308], [5.716, 2.501, 10.553], [2.746, 5.374, 0.437], [6.498, 3.76, 7.785], [1.138, 8.184, 9.167], [9.101, 7.436, 2.29], [3.839, 9.162, 7.979], [0.77, 7.506, 3.672], [1.688, 0.173, 10.565], [6.532, 9.367, 8.272], [5.537, 6.208, 3.657], [9.11, 3.096, 8.216], [0.663, 7.011, 0.837], [5.408, 5.251, 9.897], [4.479, 10.779, 10.569], [9.366, 7.997, 5.431], [3.64, 7.54, 5.52], [3.34, 8.324, 0.038], [1.193, 10.149, 4.964], [1.509, 9.702, 2.197], [6.728, 8.893, 2.493], [3.106, 6.876, 2.804], [7.587, 10.148, 10.787]], "Sn": [[3.671, 2.344, 3.159], [4.763, 5.053, 8.019], [1.211, 2.075, 0.264], [2.044, 6.852, 10.325], [6.586, 2.154, 1.554], [10.865, 8.438, 2.073], [5.92, 6.827, 5.704], [7.449, 2.739, 9.459], [8.391, 4.367, 6.705], [8.088, 10.451, 8.84], [3.024, 10.322, 0.926]]}}, "run_times": ["r²SCAN response to a field in our DFT code, 4 runs (103 atoms): 31 to 38 s each on one H100."]}